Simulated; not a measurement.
{"title": "HF breaking the last Si–Ge back bond of (*Ge)SiH₃, on Ge(111), with one H on each top Ge atom", "sort": "cleavage of the last back bond", "process": "chemical etching, by neutral molecules or atoms in a vacuum, with no ions, light or solvent", "equation": "(*Ge)SiH₃ + HF(g) → *GeH + SiH₃F(g)", "notation": "A star marks an atom that is bound to the rest of the solid, a dot a dangling bond, and (g) one molecule or atom in the gas.", "surface": "Ge(111), with one H on each top Ge atom. In place of one H, a further Si atom with H, H and H was bound to the surface.", "molecules": ["HF, hydrogen fluoride"], "series": [{"series": "A molecule breaks one of a surface atom's bonds (the proton's relay: none; the surface: Ge(111), with one H on each top Ge atom; the site: 1; the bond: to *Ge (a back bond); the atom's end groups: H₃; the atom's bonds to the solid: 1; the added atom: Si)", "what_changes": "the etchant", "here": "HF"}, {"series": "A molecule breaks one of a surface atom's bonds (the etchant: HF; the surface: Ge(111), with one H on each top Ge atom; the site: 1; the bond: to *Ge (a back bond); the atom's end groups: H₃; the atom's bonds to the solid: 1; the added atom: Si)", "what_changes": "the proton's relay", "here": "none"}, {"series": "A molecule breaks one of a surface atom's bonds (the etchant: HF; the proton's relay: none; the surface: Ge(111), with one H on each top Ge atom; the site: 1; the bond: to *Ge (a back bond); the atom's bonds to the solid: 1; the added atom: Si)", "what_changes": "the atom's end groups", "here": "H₃"}], "method": {"slab": "The slab was cut from the bulk crystal, with 3 bilayers and an H-capped back. The lowest bilayer and its H are held. For this record DFT relaxed all but the 27 held atoms of the slab's 75 (Ge₅₄SiH₂₀), in a periodic cell of 12.00 by 12.00 Å at 120° (1.25 nm²) that is 27.5 Å high. The cell's sides and the held atoms' places were set beforehand, with our DFT code, another plane-wave PAW code.", "dft": "Plane-wave PAW DFT in VASP 6.6.1, with a cutoff of 500 eV, a 2×2 mesh of k-points shifted from Γ by 0.5 and 0.5 of a step, Gaussian smearing of 0.01 eV and a dipole correction. Each gas is one molecule in a box, at the same cutoff. The PAW datasets are VASP's F_GW_new, Ge_GW, Ge_d, H_GW and Si, whose projectors are applied in real space on slabs. Of an element's two, the one with the d shell as valence is for its atoms in the bonds that the search named, those that leave, those bound to N, O or F before the step, and a gas's. Structures were converged on r²SCAN+rVV10's own forces, to 0.045 eV/Å unless a doubt says otherwise, by our optimiser, in which a learned potential only chooses the next point. Each energy is then a single point from a fresh start, with its total moment held at a whole number. Where a closed shell on a slab had orbitals that polarise easily, or a narrow gap, a start with opposed moments was tried too, and a triplet if that won, if the gap was narrow or, in r²SCAN+rVV10, if one atom had filled and empty levels close together. A molecule with a small gap was tried at other total moments. Other methods began from r²SCAN+rVV10's moments, and on a slab kept an open shell's total. The lowest state is given, and that search can miss a lower one. The values in HSE06-D3(BJ), rev-vdW-DF2 and RPBE are such single points on r²SCAN+rVV10's structures, and not those methods' own minima or saddles. RPBE has no dispersion term, so can put a state that dispersion binds, as it does a large adsorbed molecule, far too high. Short launches in RPBE start each run, seed its spins, and print the charges of r²SCAN+rVV10's orbitals, which they then hold still. Their energies and forces, of which VASP can warn, aren't used. HSE06's exact exchange is on VASP's coarser grid (PRECFOCK = Fast), which by an estimate puts about 1% of such cases off by 0.02 to 0.05 eV, or over 10% of a small value.", "search": "Paths were searched with the potential PET-MAD (PET-MAD-S 1.6, learned from r²SCAN without spin), with D3(BJ) added. From 1 choice of reacting atoms it relaxed 112 poses with the bonds half made, tried to climb from 16 of them to saddles, and drove the bonds from 10 other starts, and found 26 paths, repeats included. 4 of the lowest paths were then tried in DFT. The record gives one that runs downhill from the gas if there is one, and otherwise the lowest, preferring those without side reactions. Each saddle has a negative curvature in DFT, and was followed down on both sides. A lower path, or another reaction altogether, may exist. Any barrier between the gas and the path's start wasn't searched for in DFT. Beside those counts, a second search from 40 new starts, with another learned potential, offered DFT two further paths. The path that is given came from it. The lowest product was also sought by a second search, from new starts.", "clusters": "A value “on a cluster” is the slab's in HSE06-D3(BJ), plus the named method's less HSE06-D3(BJ)'s on H13FGe4Si, which is cut from each structure around the reacting atoms, with H on its 9 cut bonds. A gas is its own cluster. Those runs are PySCF's, all-electron and scalar-relativistic (X2C), with density fitting and no counterpoise correction. The functionals are in x2c-TZVPPall with added diffuse functions, and the VV10 and rVV10 terms are evaluated on densities that were converged without them. CCSD(T) is on restricted Hartree–Fock orbitals in x2c-TZVPPall, with a frozen core, and without the empty natural orbitals that MP2 and HSE06 hardly fill. MP2 adds those orbitals and the step to x2c-QZVPPall with diffuse functions, without extrapolating. Whatever the cluster leaves out, such as most of a molecule's binding by dispersion, stays the hybrid's. As a test of the cut, the change from r²SCAN+rVV10 to HSE06-D3(BJ) in the barrier differs by 0.00 eV between cluster and slab, or 0% of that value. In six steps of deposition, ωB97M-V's values on a cluster lay a mean 0.07 eV (6%) from its values on the whole slab in our DFT code, mostly binding more, and 0.19 eV (25%) for one adsorption.", "zero_point_terms": "They are harmonic, from the vibrations of 10 atoms at and around the reacting bonds, with all the others held. DFT's are from central differences of 0.03 Å, which soften the turning of an X–H, so that a free H₂'s or HF's reads up to about 200i cm⁻¹. "}, "known_errors": ["Where 17 saddles from the same search were set against experiments, mostly for small molecules on silicon and metals, r²SCAN+rVV10's energy from the gas was off by 0.38 eV on average (70% of their mean size), and too low in 16. Against seven measured activation energies of eliminations from silanes, halodisilanes and germanes in the gas, r²SCAN+rVV10 with zero-point terms was off by 0.18 eV on average (8%), and missed our mark on the changes between like reactions (0.28 eV off, or about 100% of their mean size). On those molecules ωB97M-V (7%) and CCSD(T) (5%) met our marks. The highest step of one atom's removal didn't predict the measured activation energies of eight whole etches of Si and SiO₂, and missed our mark. Three of those, all by halogens or their atoms, had a stage for which no path to a stable product was found, and the other five were off by 0.8 eV on average (about 80%). These checks, and any counts of repeated searches, are from calculations in our DFT code, another code. The quickest 26 of 28 steps that were searched afresh in both codes had the same sort of outcome, though in one a search found only a part of the path. Their r²SCAN+rVV10 barriers and other energies differed by a mean 0.018 eV (under 2%), and by at most 0.05 eV but for two reaction energies (0.13 and 0.28 eV), whose searches probably found different products. The other 2 weren't compared.", "In a random 44 steps with a whole barrier, a harder search from another seed moved that by a mean 0.04 eV (3%), and lowered no highest saddle by over 0.05 eV, but in two it found only a barrier 0.3 or 0.5 eV (5 or 48%) higher. Of eight with a partial or stray path, it lowered one by 1.05 eV (75% of those barriers' mean). Of 11 with no barrier, it gave a saddle in one. ", "Energies are electronic ones, extrapolated to no smearing, with no zero-point, thermal or entropy terms and no spin–orbit coupling. They hold for this slab and coverage, and the slab's size wasn't varied for this case."], "reacting_bonds": {"mechanism_searched": "The reacting Si atom gains F, and the Ge atom from which it parts gains H.", "site_and_mechanism": "directly", "bonds_to_form": ["Si72–F76", "Ge46–H77"], "bonds_to_break": ["F76–H77", "Si72–Ge46"]}, "outcome": "One saddle was found on the path.", "values": [{"quantity": "barrier", "definition": "The energy of the saddle less that of the path's start.", "eV": {"r²SCAN+rVV10": 1.45, "CCSD(T) on a cluster": 1.78, "HSE06-D3(BJ)": 1.59, "rev-vdW-DF2": 1.39, "RPBE": 1.52, "ωB97M-V on a cluster": 1.65}, "agreement": "The slab's 3 methods with dispersion span 0.20 eV, or 14% of r²SCAN+rVV10's value.", "zero_point_term_to_add_eV": {"r²SCAN+rVV10": -0.1}}, {"quantity": "saddle's energy from the gas", "definition": "The energy of the saddle less that of the reactants apart. It's negative where the saddle lies below the gas's level.", "eV": {"r²SCAN+rVV10": 1.27, "CCSD(T) on a cluster": 1.64, "HSE06-D3(BJ)": 1.45, "rev-vdW-DF2": 1.22, "RPBE": 1.54, "ωB97M-V on a cluster": 1.5}, "agreement": "The slab's 3 methods with dispersion agree on the sign, and span 0.23 eV, or 18% of r²SCAN+rVV10's value. RPBE, without dispersion, has the same sign as r²SCAN+rVV10.", "zero_point_term_to_add_eV": {"r²SCAN+rVV10": -0.05}}, {"quantity": "reverse barrier", "definition": "The energy of the saddle less that of the path's end.", "eV": {"r²SCAN+rVV10": 2.21, "CCSD(T) on a cluster": 2.59, "HSE06-D3(BJ)": 2.21, "rev-vdW-DF2": 2.06, "RPBE": 2.31, "ωB97M-V on a cluster": 2.46}, "agreement": "The slab's 3 methods with dispersion span 0.15 eV, or 7% of r²SCAN+rVV10's value.", "zero_point_term_to_add_eV": {"r²SCAN+rVV10": -0.09}}, {"quantity": "adsorption energy", "definition": "The energy of the path's start less that of the reactants apart. It's negative where the gas binds, before it reacts. Only places near the reacting sites were searched.", "eV": {"r²SCAN+rVV10": -0.18, "CCSD(T) on a cluster": -0.13, "HSE06-D3(BJ)": -0.15, "rev-vdW-DF2": -0.17, "RPBE": 0.02, "ωB97M-V on a cluster": -0.15}, "agreement": "The slab's 3 methods with dispersion agree on the sign, and span 0.03 eV, or 17% of r²SCAN+rVV10's value.", "zero_point_term_to_add_eV": {"r²SCAN+rVV10": 0.05}}, {"quantity": "reaction energy", "definition": "The energy of the products apart less that of the reactants apart. It's negative where the step releases energy. The surface after was relaxed from this path's end, and may not be in its lowest form.", "eV": {"r²SCAN+rVV10": -0.84, "CCSD(T) on a cluster": -0.8, "HSE06-D3(BJ)": -0.59, "rev-vdW-DF2": -0.73, "RPBE": -0.92, "ωB97M-V on a cluster": -0.81}, "agreement": "The slab's 3 methods with dispersion agree on the sign, and span 0.25 eV, or 30% of r²SCAN+rVV10's value. RPBE, without dispersion, has the same sign as r²SCAN+rVV10.", "zero_point_term_to_add_eV": {"r²SCAN+rVV10": 0.02}}, {"quantity": "reaction energy before anything leaves", "definition": "The energy of the path's end less that of the reactants apart.", "eV": {"r²SCAN+rVV10": -0.94, "CCSD(T) on a cluster": -0.95, "HSE06-D3(BJ)": -0.77, "rev-vdW-DF2": -0.84, "RPBE": -0.77, "ωB97M-V on a cluster": -0.97}, "agreement": "The slab's 3 methods with dispersion agree on the sign, and span 0.17 eV, or 18% of r²SCAN+rVV10's value. RPBE, without dispersion, has the same sign as r²SCAN+rVV10.", "zero_point_term_to_add_eV": {"r²SCAN+rVV10": 0.04}}, {"quantity": "desorption energy of what leaves", "definition": "The energy of the products apart less that of the path's end. It includes the surface's relaxation afterwards, and no barrier to it was searched for.", "eV": {"r²SCAN+rVV10": 0.1, "CCSD(T) on a cluster": 0.15, "HSE06-D3(BJ)": 0.18, "rev-vdW-DF2": 0.11, "RPBE": -0.15, "ωB97M-V on a cluster": 0.16}, "agreement": "The slab's 3 methods with dispersion agree on the sign, and span 0.08 eV. RPBE, without dispersion, has the opposite sign to r²SCAN+rVV10.", "zero_point_term_to_add_eV": {"r²SCAN+rVV10": -0.02}}], "rate_constants": {"about": "log₁₀ of rates in s⁻¹ over one saddle at one site, by harmonic transition-state theory. Each takes its method's energies, and r²SCAN+rVV10's quantum vibrations of the atoms that the zero-point terms cover, with those under 50 cm⁻¹ raised to that. The spread is that of the methods with dispersion. It isn't the whole error, since tunnelling, other paths, anharmonic motion and the other atoms' entropy are left out. None is given where a barrier is too low for the theory, or from a molecule that the method binds by under 3kT. They haven't been checked against measurements, and aren't rates of growth or etching.", "tables": [{"of": "From the gas over the saddle. It's for a free site and an ideal gas at 1 Torr, and holds while adsorbed molecules mostly desorb again. None is given where they would mostly fill the site.", "rates": [{"celsius": 25, "log10_per_second": {"r²SCAN+rVV10": -17.9, "CCSD(T) on a cluster": -24.2, "HSE06-D3(BJ)": -20.9, "rev-vdW-DF2": -17.1, "RPBE": -22.4, "ωB97M-V on a cluster": -21.7}, "spread_in_decades": 7.1}, {"celsius": 250, "log10_per_second": {"r²SCAN+rVV10": -9.2, "CCSD(T) on a cluster": -12.8, "HSE06-D3(BJ)": -10.9, "rev-vdW-DF2": -8.7, "RPBE": -11.7, "ωB97M-V on a cluster": -11.3}, "spread_in_decades": 4.1}, {"celsius": 600, "log10_per_second": {"r²SCAN+rVV10": -4.4, "CCSD(T) on a cluster": -6.6, "HSE06-D3(BJ)": -5.4, "rev-vdW-DF2": -4.1, "RPBE": -6.0, "ωB97M-V on a cluster": -5.7}, "spread_in_decades": 2.5}]}, {"of": "From the path's start over the saddle. The molecule can desorb instead, so this doesn't rank gases by how readily they react.", "rates": [{"celsius": 25, "log10_per_second": {"r²SCAN+rVV10": -10.6, "CCSD(T) on a cluster": -16.1, "HSE06-D3(BJ)": -13.0, "rev-vdW-DF2": -9.6, "RPBE": null, "ωB97M-V on a cluster": -13.9}, "spread_in_decades": 6.5}]}, {"of": "Backwards from the path's end over the saddle. The molecule can desorb instead, so this doesn't rank gases by how readily they react.", "rates": [{"celsius": 25, "log10_per_second": {"r²SCAN+rVV10": null, "CCSD(T) on a cluster": -30.3, "HSE06-D3(BJ)": -23.9, "rev-vdW-DF2": -21.3, "RPBE": null, "ωB97M-V on a cluster": -28.2}}, {"celsius": 250, "log10_per_second": {"r²SCAN+rVV10": null, "CCSD(T) on a cluster": null, "HSE06-D3(BJ)": -8.4, "rev-vdW-DF2": null, "RPBE": null, "ωB97M-V on a cluster": null}}]}]}, "notes": ["A separate search over sites and conformers found no product of this equation alone that lies more than 0.05 eV below this path's."], "states": {"about": "All of these are r²SCAN+rVV10's, unless a key names another method. An atom's number is its place in the cell, and a bonded neighbour is any atom within about 1.3 times the sum of the covalent radii, which at a saddle can be a mere contact. Energies count from the surface before the step, with any arriving gas far away. An imaginary wavenumber is from DFT's curvature along a direction that the optimiser's model gave, so its size is roughly a lower limit. Stiff vibrations are the harmonic ones above 1300 cm⁻¹, of the atoms around the reacting bonds alone. A slab's gap and edges are those of the whole thin slab at its k-points, surface states and underside included, so they aren't the material's own. Those points omit Γ, so they can overstate even the slab's gap, and serve only to compare states. Where a molecule has no bound empty level, its LUMO is a state of its box. The dipole is the whole cell's, and is positive where its positive end is on top. Bader's charges are left out where their basins were doubtful, and on a slab with covalent bonds between like atoms, where their signs can mislead. Hirshfeld's are on another scale, and are usually several times smaller. ", "in_order": [{"state": "the surface before the step", "is": "a minimum", "lengths_Å": {"Si72–Ge46": 2.38}, "stiff_vibrations_per_cm": [2200, 2216, 2217], "bonded_neighbours_Å": {"Ge46": "Si72 2.38, Ge39 2.44, Ge40 2.44, Ge37 2.44", "Si72": "H75 1.48, H74 1.48, H73 1.48, Ge46 2.38"}, "hirshfeld_charges_e": {"Ge46": -0.01, "Si72": 0.21}, "gap_eV": {"r²SCAN+rVV10": 1.49, "HSE06-D3(BJ)": 1.82}, "band_edges_from_the_vacuum_eV": {"r²SCAN+rVV10": {"highest_filled": -4.67, "lowest_empty": -3.19}, "HSE06-D3(BJ)": {"highest_filled": -4.87, "lowest_empty": -3.05}}, "dipole_e_Å": 0.01}, {"state": "the arriving gas", "is": "a molecule of HF", "lengths_Å": {"F76–H77": 0.92}, "stiff_vibrations_per_cm": [4055], "bonded_neighbours_Å": {"F76": "H77 0.92", "H77": "F76 0.92"}, "hirshfeld_charges_e": {"F76": -0.22, "H77": 0.22}, "homo_lumo_gap_eV": {"r²SCAN+rVV10": 9.72, "HSE06-D3(BJ)": 10.73}}, {"state": "the path's start", "is": "a minimum", "energy_eV": -0.18, "lengths_Å": {"Si72–F76": 3.33, "Ge46–H77": 4.17, "F76–H77": 0.94, "Si72–Ge46": 2.38}, "stiff_vibrations_per_cm": [2200, 2222, 2236, 3679], "bonded_neighbours_Å": {"Ge46": "Si72 2.38, Ge40 2.44, Ge39 2.44, Ge37 2.45", "Si72": "H73 1.48, H74 1.48, H75 1.49, Ge46 2.38", "F76": "H77 0.94", "H77": "F76 0.94"}, "hirshfeld_charges_e": {"Ge46": 0.0, "Si72": 0.21, "F76": -0.19, "H77": 0.14}, "gap_eV": {"r²SCAN+rVV10": 1.49, "HSE06-D3(BJ)": 1.82}, "dipole_e_Å": -0.17}, {"state": "the saddle", "is": "a saddle", "energy_eV": 1.27, "lengths_Å": {"Si72–F76": 1.94, "Ge46–H77": 1.82, "F76–H77": 1.21, "Si72–Ge46": 2.68}, "angles_deg": {"H77–F76–Si72": 67, "Ge46–Si72–F76": 80, "F76–H77–Ge46": 170, "Si72–Ge46–H77": 43}, "imaginary_wavenumber_per_cm": 966, "stiff_vibrations_per_cm": [1366, 2088, 2231, 2259], "bonded_neighbours_Å": {"Ge46": "H77 1.82, Ge39 2.44, Ge37 2.45, Ge40 2.45, Si72 2.68", "Si72": "H73 1.48, H74 1.48, H75 1.50, H77 1.83, F76 1.94, Ge46 2.68", "F76": "H77 1.21, Si72 1.94", "H77": "F76 1.21, Ge46 1.82, Si72 1.83"}, "hirshfeld_charges_e": {"Ge46": 0.01, "Si72": 0.29, "F76": -0.17, "H77": 0.04}, "gap_eV": {"r²SCAN+rVV10": 1.5, "HSE06-D3(BJ)": 1.83}, "dipole_e_Å": -0.12}, {"state": "the path's end", "is": "a minimum", "energy_eV": -0.94, "lengths_Å": {"Si72–F76": 1.6, "Ge46–H77": 1.54, "F76–H77": 2.6, "Si72–Ge46": 4.39}, "stiff_vibrations_per_cm": [2071, 2237, 2247, 2256], "bonded_neighbours_Å": {"Ge46": "H77 1.54, Ge40 2.43, Ge39 2.44, Ge37 2.44", "Si72": "H75 1.48, H73 1.48, H74 1.48, F76 1.60", "F76": "Si72 1.60", "H77": "Ge46 1.54"}, "hirshfeld_charges_e": {"Ge46": 0.05, "Si72": 0.41, "F76": -0.2, "H77": -0.06}, "gap_eV": {"r²SCAN+rVV10": 1.49, "HSE06-D3(BJ)": 1.82}, "dipole_e_Å": 0.0}, {"state": "the surface after the step", "is": "a minimum", "lengths_Å": {"Ge46–H77": 1.54}, "stiff_vibrations_per_cm": [2037], "bonded_neighbours_Å": {"Ge46": "H77 1.54, Ge39 2.44, Ge40 2.44, Ge37 2.44", "H77": "Ge46 1.54"}, "hirshfeld_charges_e": {"Ge46": 0.05, "H77": -0.06}, "gap_eV": {"r²SCAN+rVV10": 1.49, "HSE06-D3(BJ)": 1.82}, "band_edges_from_the_vacuum_eV": {"r²SCAN+rVV10": {"highest_filled": -4.69, "lowest_empty": -3.2}, "HSE06-D3(BJ)": {"highest_filled": -4.87, "lowest_empty": -3.05}}, "dipole_e_Å": 0.0}, {"state": "the leaving gas", "is": "a molecule of SiH₃F", "lengths_Å": {"Si72–F76": 1.6}, "stiff_vibrations_per_cm": [2243, 2252, 2252], "bonded_neighbours_Å": {"Si72": "H73 1.48, H75 1.48, H74 1.48, F76 1.60", "F76": "Si72 1.60"}, "hirshfeld_charges_e": {"Si72": 0.43, "F76": -0.2}, "homo_lumo_gap_eV": {"r²SCAN+rVV10": 8.0, "HSE06-D3(BJ)": 8.61}}]}, "structures": {"about": "Positions in Å of the reacting groups and the atoms that hold them, with the vacuum along +z. The minima and saddles are r²SCAN+rVV10's. The slab is periodic in its plane, so two bonded atoms may be printed a cell apart.", "the path's start": "Ge37 2.01 8.07 14.06; Ge39 4.01 4.63 14.05; Ge40 6.00 8.06 14.09; Ge46 4.00 6.92 14.90; Si72 3.89 6.83 17.27; H73 5.06 6.11 17.82; H74 3.81 8.20 17.83; H75 2.64 6.10 17.62; F76 6.67 8.57 17.81; H77 6.43 9.32 17.29", "the saddle": "Ge37 2.00 8.09 14.09; Ge39 4.00 4.61 14.07; Ge40 6.01 8.09 14.03; Ge46 4.01 6.93 14.84; Si72 3.36 6.48 17.40; H73 3.91 5.30 18.10; H74 2.71 7.53 18.20; H75 2.23 5.89 16.61; F76 5.06 7.37 17.64; H77 4.73 7.27 16.48", "the path's end": "Ge37 2.00 8.07 14.08; Ge39 4.00 4.61 14.08; Ge40 6.00 8.08 14.03; Ge46 4.02 6.93 14.84; Si72 2.32 5.91 18.75; H73 2.28 4.59 19.40; H74 1.36 6.85 19.38; H75 2.03 5.78 17.31; F76 3.79 6.51 18.92; H77 4.08 6.96 16.38"}, "run_times": ["relaxations with the learned potential PET-MAD and D3(BJ) (75 atoms): 42 s on 8 vCPUs (AMD EPYC).", "search for the step's paths with the learned potential PET-MAD and D3(BJ) (77 atoms): 1,842 s on 16 vCPUs (AMD EPYC).", "starts for a second search with the learned potential PET-MAD and D3(BJ) (77 atoms): 278 s on 8 vCPUs (AMD EPYC).", "searches for saddles and their ends with a learned potential, and not DFT (77 atoms): 38 s on one shared H100.", "single points on a second search's paths with the learned potential PET-MAD and D3(BJ) (77 atoms): 58 s on 4 vCPUs (AMD EPYC).", "search for the lowest product with the learned potential PET-MAD and D3(BJ) (77 atoms): 64 s on 16 vCPUs (Intel Xeon).", "first guesses at the step's saddles with the learned potential PET-MAD and D3(BJ) (77 atoms): 161 s on 16 vCPUs (Intel Xeon).", "relaxations with a learned potential, and not DFT (72 atoms): 18 s on one shared H100.", "checks of the proposed structures with the learned potential PET-MAD and D3(BJ) (77 atoms): 28 s on 8 vCPUs (Intel Xeon).", "single points of a molecule or a capped cluster in HSE06-D3(BJ), ωB97M-V, r²SCAN+rVV10, in a triple-zeta basis, in PySCF, 7 runs (2 to 19 atoms): 10 to 203 s each on 8 vCPUs (AMD EPYC).", "CCSD(T) of a molecule or a capped cluster in a triple-zeta basis, with MP2 in a quadruple-zeta one, in PySCF, 5 runs (14 to 19 atoms): 529 to 1,557 s each on 16 vCPUs (AMD EPYC, Intel Xeon).", "CCSD(T) of a molecule or a capped cluster in a triple-zeta basis, with MP2 in a quadruple-zeta one, in PySCF, 2 runs (2 to 5 atoms): 10 to 12 s each on 8 vCPUs (AMD EPYC)."]}